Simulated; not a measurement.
{"series": "A molecule breaks one of a surface atom's bonds (the etchant: CH₃F; the proton's relay: none; the surface: β-Si₃N₄(0001) with 6.0 F and 6.0 NH per nm²; the site: 1; the atom's end groups at first: F; the kind of bond: one to the solid; the earlier steps' gas: HF)", "what_changes": "the number of earlier steps on that atom", "about": "These values are gathered from the members' own records, and the series may have further members that aren't given here. A pair of members is compared in the methods that have both. The methods disagree on it if two put it in opposite orders, each by more than any stated margin, and it's otherwise too close to tell if one is within that margin. Signs are counted likewise. A percentage is null where the mean size is within the margin. Agreement between methods doesn't show that they're right.", "quantities": [{"quantity": "the barrier from the lowest earlier minimum on the surface to the saddle, in eV", "methods_and_checks": [{"for": ["0, (*N)₂(*NH)SiF, bond to *NH (a back bond)", "2, (*N)SiF₃, bond to *N (a back bond)"], "about": "Plane-wave PAW DFT on slabs in VASP 6.6.1, with no zero-point terms. A learned potential proposed the structures, r²SCAN+rVV10 converged them, and any other method is a single point on those. Where 17 saddles from the same search were set against experiments, mostly for small molecules on silicon and metals, r²SCAN+rVV10's energy from the gas was off by 0.38 eV on average (70% of their mean size), and too low in 16. Against seven measured activation energies of eliminations from silanes, halodisilanes and germanes in the gas, r²SCAN+rVV10 with zero-point terms was off by 0.18 eV on average (8%), and missed our mark on the changes between like reactions (0.28 eV off, or about 100% of their mean size). On those molecules ωB97M-V (7%) and CCSD(T) (5%) met our marks. The highest step of one atom's removal didn't predict the measured activation energies of eight whole etches of Si and SiO₂, and missed our mark. Three of those, all by halogens or their atoms, had a stage for which no path to a stable product was found, and the other five were off by 0.8 eV on average (about 80%). These checks, and any counts of repeated searches, are from calculations in our DFT code, another code. The quickest 26 of 28 steps that were searched afresh in both codes had the same sort of outcome, though in one a search found only a part of the path. Their r²SCAN+rVV10 barriers and other energies differed by a mean 0.018 eV (under 2%), and by at most 0.05 eV but for two reaction energies (0.13 and 0.28 eV), whose searches probably found different products. The other 2 weren't compared. RPBE has no dispersion term, so can put a state that dispersion binds, as it does a large adsorbed molecule, far too high. The methods' agreement is therefore also counted without it. A value “on a cluster” is a hybrid's on the slab, corrected to the named method on a cluster that is cut from it, and so isn't independent of that hybrid's."}, {"for": ["1, (*N)₂SiF₂, bond to *N (a back bond)"], "about": "Plane-wave PAW DFT on slabs in VASP 6.6.1, with no zero-point terms. A learned potential proposed the structures, r²SCAN+rVV10 converged them, and any other method is a single point on those. Where 17 saddles from the same search were set against experiments, mostly for small molecules on silicon and metals, r²SCAN+rVV10's energy from the gas was off by 0.38 eV on average (70% of their mean size), and too low in 16. Against seven measured activation energies of eliminations from silanes, halodisilanes and germanes in the gas, r²SCAN+rVV10 with zero-point terms was off by 0.18 eV on average (8%), and missed our mark on the changes between like reactions (0.28 eV off, or about 100% of their mean size). On those molecules ωB97M-V (7%) and CCSD(T) (5%) met our marks. The highest step of one atom's removal didn't predict the measured activation energies of eight whole etches of Si and SiO₂, and missed our mark. Three of those, all by halogens or their atoms, had a stage for which no path to a stable product was found, and the other five were off by 0.8 eV on average (about 80%). These checks, and any counts of repeated searches, are from calculations in our DFT code, another code. The quickest 26 of 28 steps that were searched afresh in both codes had the same sort of outcome, though in one a search found only a part of the path. Their r²SCAN+rVV10 barriers and other energies differed by a mean 0.018 eV (under 2%), and by at most 0.05 eV but for two reaction energies (0.13 and 0.28 eV), whose searches probably found different products. The other 2 weren't compared. RPBE has no dispersion term, so can put a state that dispersion binds, as it does a large adsorbed molecule, far too high. The methods' agreement is therefore also counted without it."}], "members": [{"member": "0, (*N)₂(*NH)SiF, bond to *NH (a back bond)", "note": "Its own record lists a doubt. Its path passes a lower adduct in which the bond stays as a dative one (intermediate 2, 0.88 eV below the product in r²SCAN+rVV10), and like steps that are written as additions stop at that adduct. ", "r²SCAN+rVV10": 3.3, "CCSD(T) on a cluster": 3.67, "HSE06-D3(BJ)": 3.63, "rev-vdW-DF2": 3.19, "RPBE": 3.75, "ωB97M-V on a cluster": 3.62}, {"member": "1, (*N)₂SiF₂, bond to *N (a back bond)", "note": "Its own record lists a doubt.", "r²SCAN+rVV10": 2.34, "HSE06-D3(BJ)": 2.72, "rev-vdW-DF2": 2.27, "RPBE": 2.82}, {"member": "2, (*N)SiF₃, bond to *N (a back bond)", "note": "Its own record lists a doubt.", "r²SCAN+rVV10": 3.11, "CCSD(T) on a cluster": 3.47, "HSE06-D3(BJ)": 3.44, "rev-vdW-DF2": 2.95, "RPBE": 3.26, "ωB97M-V on a cluster": 3.4}], "agreement": {"margin": 0.03, "all methods but CCSD(T) on a cluster and RPBE and ωB97M-V on a cluster": {"on_each_member's_sign": {"agree": 3, "disagree": 0}, "on_each_pair's_order": {"agree": 3, "disagree": 0}}, "all methods": {"on_each_member's_sign": {"agree": 3, "disagree": 0}, "on_each_pair's_order": {"agree": 3, "disagree": 0}}, "HSE06-D3(BJ) against r²SCAN+rVV10": {"on_each_member's_sign": {"agree": 3, "disagree": 0}, "on_each_pair's_order": {"agree": 3, "disagree": 0}, "mean_difference": 0.347, "mean_absolute_difference_as_percent_of_the_mean_size": 11.9, "mean_absolute_difference_in_changes_between_members_as_percent_of_their_mean_size": 5.2}, "rev-vdW-DF2 against r²SCAN+rVV10": {"on_each_member's_sign": {"agree": 3, "disagree": 0}, "on_each_pair's_order": {"agree": 3, "disagree": 0}, "mean_difference": -0.113, "mean_absolute_difference_as_percent_of_the_mean_size": 3.9, "mean_absolute_difference_in_changes_between_members_as_percent_of_their_mean_size": 9.4}, "RPBE against r²SCAN+rVV10": {"on_each_member's_sign": {"agree": 3, "disagree": 0}, "on_each_pair's_order": {"agree": 3, "disagree": 0}, "mean_difference": 0.36, "mean_absolute_difference_as_percent_of_the_mean_size": 12.3, "mean_absolute_difference_in_changes_between_members_as_percent_of_their_mean_size": 34.4}, "CCSD(T) on a cluster against r²SCAN+rVV10": {"on_each_member's_sign": {"agree": 2, "disagree": 0}, "on_each_pair's_order": {"agree": 1, "disagree": 0}, "mean_difference": 0.365, "mean_absolute_difference_as_percent_of_the_mean_size": 11.4, "mean_absolute_difference_in_changes_between_members_as_percent_of_their_mean_size": 5.3}, "ωB97M-V on a cluster against r²SCAN+rVV10": {"on_each_member's_sign": {"agree": 2, "disagree": 0}, "on_each_pair's_order": {"agree": 1, "disagree": 0}, "mean_difference": 0.305, "mean_absolute_difference_as_percent_of_the_mean_size": 9.5, "mean_absolute_difference_in_changes_between_members_as_percent_of_their_mean_size": 15.8}}}, {"quantity": "the largest rise on the whole way from the reactants to the products, any desorption included, in eV", "methods_and_checks": [{"for": ["0, (*N)₂(*NH)SiF, bond to *NH (a back bond)", "2, (*N)SiF₃, bond to *N (a back bond)"], "about": "Plane-wave PAW DFT on slabs in VASP 6.6.1, with no zero-point terms. A learned potential proposed the structures, r²SCAN+rVV10 converged them, and any other method is a single point on those. Where 17 saddles from the same search were set against experiments, mostly for small molecules on silicon and metals, r²SCAN+rVV10's energy from the gas was off by 0.38 eV on average (70% of their mean size), and too low in 16. Against seven measured activation energies of eliminations from silanes, halodisilanes and germanes in the gas, r²SCAN+rVV10 with zero-point terms was off by 0.18 eV on average (8%), and missed our mark on the changes between like reactions (0.28 eV off, or about 100% of their mean size). On those molecules ωB97M-V (7%) and CCSD(T) (5%) met our marks. The highest step of one atom's removal didn't predict the measured activation energies of eight whole etches of Si and SiO₂, and missed our mark. Three of those, all by halogens or their atoms, had a stage for which no path to a stable product was found, and the other five were off by 0.8 eV on average (about 80%). These checks, and any counts of repeated searches, are from calculations in our DFT code, another code. The quickest 26 of 28 steps that were searched afresh in both codes had the same sort of outcome, though in one a search found only a part of the path. Their r²SCAN+rVV10 barriers and other energies differed by a mean 0.018 eV (under 2%), and by at most 0.05 eV but for two reaction energies (0.13 and 0.28 eV), whose searches probably found different products. The other 2 weren't compared. RPBE has no dispersion term, so can put a state that dispersion binds, as it does a large adsorbed molecule, far too high. The methods' agreement is therefore also counted without it. A value “on a cluster” is a hybrid's on the slab, corrected to the named method on a cluster that is cut from it, and so isn't independent of that hybrid's."}, {"for": ["1, (*N)₂SiF₂, bond to *N (a back bond)"], "about": "Plane-wave PAW DFT on slabs in VASP 6.6.1, with no zero-point terms. A learned potential proposed the structures, r²SCAN+rVV10 converged them, and any other method is a single point on those. Where 17 saddles from the same search were set against experiments, mostly for small molecules on silicon and metals, r²SCAN+rVV10's energy from the gas was off by 0.38 eV on average (70% of their mean size), and too low in 16. Against seven measured activation energies of eliminations from silanes, halodisilanes and germanes in the gas, r²SCAN+rVV10 with zero-point terms was off by 0.18 eV on average (8%), and missed our mark on the changes between like reactions (0.28 eV off, or about 100% of their mean size). On those molecules ωB97M-V (7%) and CCSD(T) (5%) met our marks. The highest step of one atom's removal didn't predict the measured activation energies of eight whole etches of Si and SiO₂, and missed our mark. Three of those, all by halogens or their atoms, had a stage for which no path to a stable product was found, and the other five were off by 0.8 eV on average (about 80%). These checks, and any counts of repeated searches, are from calculations in our DFT code, another code. The quickest 26 of 28 steps that were searched afresh in both codes had the same sort of outcome, though in one a search found only a part of the path. Their r²SCAN+rVV10 barriers and other energies differed by a mean 0.018 eV (under 2%), and by at most 0.05 eV but for two reaction energies (0.13 and 0.28 eV), whose searches probably found different products. The other 2 weren't compared. RPBE has no dispersion term, so can put a state that dispersion binds, as it does a large adsorbed molecule, far too high. The methods' agreement is therefore also counted without it."}], "members": [{"member": "0, (*N)₂(*NH)SiF, bond to *NH (a back bond)", "note": "Its own record lists a doubt. Its path passes a lower adduct in which the bond stays as a dative one (intermediate 2, 0.88 eV below the product in r²SCAN+rVV10), and like steps that are written as additions stop at that adduct. ", "r²SCAN+rVV10": 3.3, "CCSD(T) on a cluster": 3.67, "HSE06-D3(BJ)": 3.63, "rev-vdW-DF2": 3.19, "RPBE": 3.83, "ωB97M-V on a cluster": 3.62}, {"member": "1, (*N)₂SiF₂, bond to *N (a back bond)", "note": "Its own record lists a doubt.", "r²SCAN+rVV10": 2.34, "HSE06-D3(BJ)": 2.72, "rev-vdW-DF2": 2.27, "RPBE": 2.85}, {"member": "2, (*N)SiF₃, bond to *N (a back bond)", "note": "Its own record lists a doubt.", "r²SCAN+rVV10": 3.11, "CCSD(T) on a cluster": 3.47, "HSE06-D3(BJ)": 3.44, "rev-vdW-DF2": 2.95, "RPBE": 3.31, "ωB97M-V on a cluster": 3.4}], "agreement": {"margin": 0.03, "all methods but CCSD(T) on a cluster and RPBE and ωB97M-V on a cluster": {"on_each_member's_sign": {"agree": 3, "disagree": 0}, "on_each_pair's_order": {"agree": 3, "disagree": 0}}, "all methods": {"on_each_member's_sign": {"agree": 3, "disagree": 0}, "on_each_pair's_order": {"agree": 3, "disagree": 0}}, "HSE06-D3(BJ) against r²SCAN+rVV10": {"on_each_member's_sign": {"agree": 3, "disagree": 0}, "on_each_pair's_order": {"agree": 3, "disagree": 0}, "mean_difference": 0.347, "mean_absolute_difference_as_percent_of_the_mean_size": 11.9, "mean_absolute_difference_in_changes_between_members_as_percent_of_their_mean_size": 5.2}, "rev-vdW-DF2 against r²SCAN+rVV10": {"on_each_member's_sign": {"agree": 3, "disagree": 0}, "on_each_pair's_order": {"agree": 3, "disagree": 0}, "mean_difference": -0.113, "mean_absolute_difference_as_percent_of_the_mean_size": 3.9, "mean_absolute_difference_in_changes_between_members_as_percent_of_their_mean_size": 9.4}, "RPBE against r²SCAN+rVV10": {"on_each_member's_sign": {"agree": 3, "disagree": 0}, "on_each_pair's_order": {"agree": 3, "disagree": 0}, "mean_difference": 0.413, "mean_absolute_difference_as_percent_of_the_mean_size": 14.2, "mean_absolute_difference_in_changes_between_members_as_percent_of_their_mean_size": 34.4}, "CCSD(T) on a cluster against r²SCAN+rVV10": {"on_each_member's_sign": {"agree": 2, "disagree": 0}, "on_each_pair's_order": {"agree": 1, "disagree": 0}, "mean_difference": 0.365, "mean_absolute_difference_as_percent_of_the_mean_size": 11.4, "mean_absolute_difference_in_changes_between_members_as_percent_of_their_mean_size": 5.3}, "ωB97M-V on a cluster against r²SCAN+rVV10": {"on_each_member's_sign": {"agree": 2, "disagree": 0}, "on_each_pair's_order": {"agree": 1, "disagree": 0}, "mean_difference": 0.305, "mean_absolute_difference_as_percent_of_the_mean_size": 9.5, "mean_absolute_difference_in_changes_between_members_as_percent_of_their_mean_size": 15.8}}}, {"quantity": "the saddle's energy from the gas, in eV", "methods_and_checks": [{"for": ["0, (*N)₂(*NH)SiF, bond to *NH (a back bond)", "2, (*N)SiF₃, bond to *N (a back bond)"], "about": "Plane-wave PAW DFT on slabs in VASP 6.6.1, with no zero-point terms. A learned potential proposed the structures, r²SCAN+rVV10 converged them, and any other method is a single point on those. Where 17 saddles from the same search were set against experiments, mostly for small molecules on silicon and metals, r²SCAN+rVV10's energy from the gas was off by 0.38 eV on average (70% of their mean size), and too low in 16. Against seven measured activation energies of eliminations from silanes, halodisilanes and germanes in the gas, r²SCAN+rVV10 with zero-point terms was off by 0.18 eV on average (8%), and missed our mark on the changes between like reactions (0.28 eV off, or about 100% of their mean size). On those molecules ωB97M-V (7%) and CCSD(T) (5%) met our marks. The highest step of one atom's removal didn't predict the measured activation energies of eight whole etches of Si and SiO₂, and missed our mark. Three of those, all by halogens or their atoms, had a stage for which no path to a stable product was found, and the other five were off by 0.8 eV on average (about 80%). These checks, and any counts of repeated searches, are from calculations in our DFT code, another code. The quickest 26 of 28 steps that were searched afresh in both codes had the same sort of outcome, though in one a search found only a part of the path. Their r²SCAN+rVV10 barriers and other energies differed by a mean 0.018 eV (under 2%), and by at most 0.05 eV but for two reaction energies (0.13 and 0.28 eV), whose searches probably found different products. The other 2 weren't compared. RPBE has no dispersion term, so can put a state that dispersion binds, as it does a large adsorbed molecule, far too high. The methods' agreement is therefore also counted without it. A value “on a cluster” is a hybrid's on the slab, corrected to the named method on a cluster that is cut from it, and so isn't independent of that hybrid's."}, {"for": ["1, (*N)₂SiF₂, bond to *N (a back bond)"], "about": "Plane-wave PAW DFT on slabs in VASP 6.6.1, with no zero-point terms. A learned potential proposed the structures, r²SCAN+rVV10 converged them, and any other method is a single point on those. Where 17 saddles from the same search were set against experiments, mostly for small molecules on silicon and metals, r²SCAN+rVV10's energy from the gas was off by 0.38 eV on average (70% of their mean size), and too low in 16. Against seven measured activation energies of eliminations from silanes, halodisilanes and germanes in the gas, r²SCAN+rVV10 with zero-point terms was off by 0.18 eV on average (8%), and missed our mark on the changes between like reactions (0.28 eV off, or about 100% of their mean size). On those molecules ωB97M-V (7%) and CCSD(T) (5%) met our marks. The highest step of one atom's removal didn't predict the measured activation energies of eight whole etches of Si and SiO₂, and missed our mark. Three of those, all by halogens or their atoms, had a stage for which no path to a stable product was found, and the other five were off by 0.8 eV on average (about 80%). These checks, and any counts of repeated searches, are from calculations in our DFT code, another code. The quickest 26 of 28 steps that were searched afresh in both codes had the same sort of outcome, though in one a search found only a part of the path. Their r²SCAN+rVV10 barriers and other energies differed by a mean 0.018 eV (under 2%), and by at most 0.05 eV but for two reaction energies (0.13 and 0.28 eV), whose searches probably found different products. The other 2 weren't compared. RPBE has no dispersion term, so can put a state that dispersion binds, as it does a large adsorbed molecule, far too high. The methods' agreement is therefore also counted without it."}], "members": [{"member": "0, (*N)₂(*NH)SiF, bond to *NH (a back bond)", "note": "Its own record lists a doubt. Its path passes a lower adduct in which the bond stays as a dative one (intermediate 2, 0.88 eV below the product in r²SCAN+rVV10), and like steps that are written as additions stop at that adduct. ", "r²SCAN+rVV10": 2.9, "CCSD(T) on a cluster": 3.35, "HSE06-D3(BJ)": 3.31, "rev-vdW-DF2": 2.86, "RPBE": 3.83, "ωB97M-V on a cluster": 3.3}, {"member": "1, (*N)₂SiF₂, bond to *N (a back bond)", "note": "Its own record lists a doubt.", "r²SCAN+rVV10": 2.04, "HSE06-D3(BJ)": 2.48, "rev-vdW-DF2": 2.02, "RPBE": 2.85}, {"member": "2, (*N)SiF₃, bond to *N (a back bond)", "note": "Its own record lists a doubt.", "r²SCAN+rVV10": 2.67, "CCSD(T) on a cluster": 3.11, "HSE06-D3(BJ)": 3.09, "rev-vdW-DF2": 2.57, "RPBE": 3.31, "ωB97M-V on a cluster": 3.04}], "agreement": {"margin": 0.03, "all methods but CCSD(T) on a cluster and RPBE and ωB97M-V on a cluster": {"on_each_member's_sign": {"agree": 3, "disagree": 0}, "on_each_pair's_order": {"agree": 3, "disagree": 0}}, "all methods": {"on_each_member's_sign": {"agree": 3, "disagree": 0}, "on_each_pair's_order": {"agree": 3, "disagree": 0}}, "HSE06-D3(BJ) against r²SCAN+rVV10": {"on_each_member's_sign": {"agree": 3, "disagree": 0}, "on_each_pair's_order": {"agree": 3, "disagree": 0}, "mean_difference": 0.423, "mean_absolute_difference_as_percent_of_the_mean_size": 16.7, "mean_absolute_difference_in_changes_between_members_as_percent_of_their_mean_size": 3.5}, "rev-vdW-DF2 against r²SCAN+rVV10": {"on_each_member's_sign": {"agree": 3, "disagree": 0}, "on_each_pair's_order": {"agree": 3, "disagree": 0}, "mean_difference": -0.0533, "mean_absolute_difference_as_percent_of_the_mean_size": 2.1, "mean_absolute_difference_in_changes_between_members_as_percent_of_their_mean_size": 9.3}, "RPBE against r²SCAN+rVV10": {"on_each_member's_sign": {"agree": 3, "disagree": 0}, "on_each_pair's_order": {"agree": 3, "disagree": 0}, "mean_difference": 0.793, "mean_absolute_difference_as_percent_of_the_mean_size": 31.3, "mean_absolute_difference_in_changes_between_members_as_percent_of_their_mean_size": 33.7}, "CCSD(T) on a cluster against r²SCAN+rVV10": {"on_each_member's_sign": {"agree": 2, "disagree": 0}, "on_each_pair's_order": {"agree": 1, "disagree": 0}, "mean_difference": 0.445, "mean_absolute_difference_as_percent_of_the_mean_size": 16.0, "mean_absolute_difference_in_changes_between_members_as_percent_of_their_mean_size": 4.3}, "ωB97M-V on a cluster against r²SCAN+rVV10": {"on_each_member's_sign": {"agree": 2, "disagree": 0}, "on_each_pair's_order": {"agree": 1, "disagree": 0}, "mean_difference": 0.385, "mean_absolute_difference_as_percent_of_the_mean_size": 13.8, "mean_absolute_difference_in_changes_between_members_as_percent_of_their_mean_size": 13.0}}}, {"quantity": "the adsorption energy, in eV", "methods_and_checks": [{"for": ["0, (*N)₂(*NH)SiF, bond to *NH (a back bond)", "2, (*N)SiF₃, bond to *N (a back bond)"], "about": "Plane-wave PAW DFT on slabs in VASP 6.6.1, with no zero-point terms. A learned potential proposed the structures, r²SCAN+rVV10 converged them, and any other method is a single point on those. Where 17 saddles from the same search were set against experiments, mostly for small molecules on silicon and metals, r²SCAN+rVV10's energy from the gas was off by 0.38 eV on average (70% of their mean size), and too low in 16. Against seven measured activation energies of eliminations from silanes, halodisilanes and germanes in the gas, r²SCAN+rVV10 with zero-point terms was off by 0.18 eV on average (8%), and missed our mark on the changes between like reactions (0.28 eV off, or about 100% of their mean size). On those molecules ωB97M-V (7%) and CCSD(T) (5%) met our marks. The highest step of one atom's removal didn't predict the measured activation energies of eight whole etches of Si and SiO₂, and missed our mark. Three of those, all by halogens or their atoms, had a stage for which no path to a stable product was found, and the other five were off by 0.8 eV on average (about 80%). These checks, and any counts of repeated searches, are from calculations in our DFT code, another code. The quickest 26 of 28 steps that were searched afresh in both codes had the same sort of outcome, though in one a search found only a part of the path. Their r²SCAN+rVV10 barriers and other energies differed by a mean 0.018 eV (under 2%), and by at most 0.05 eV but for two reaction energies (0.13 and 0.28 eV), whose searches probably found different products. The other 2 weren't compared. RPBE has no dispersion term, so can put a state that dispersion binds, as it does a large adsorbed molecule, far too high. The methods' agreement is therefore also counted without it. A value “on a cluster” is a hybrid's on the slab, corrected to the named method on a cluster that is cut from it, and so isn't independent of that hybrid's."}, {"for": ["1, (*N)₂SiF₂, bond to *N (a back bond)"], "about": "Plane-wave PAW DFT on slabs in VASP 6.6.1, with no zero-point terms. A learned potential proposed the structures, r²SCAN+rVV10 converged them, and any other method is a single point on those. Where 17 saddles from the same search were set against experiments, mostly for small molecules on silicon and metals, r²SCAN+rVV10's energy from the gas was off by 0.38 eV on average (70% of their mean size), and too low in 16. Against seven measured activation energies of eliminations from silanes, halodisilanes and germanes in the gas, r²SCAN+rVV10 with zero-point terms was off by 0.18 eV on average (8%), and missed our mark on the changes between like reactions (0.28 eV off, or about 100% of their mean size). On those molecules ωB97M-V (7%) and CCSD(T) (5%) met our marks. The highest step of one atom's removal didn't predict the measured activation energies of eight whole etches of Si and SiO₂, and missed our mark. Three of those, all by halogens or their atoms, had a stage for which no path to a stable product was found, and the other five were off by 0.8 eV on average (about 80%). These checks, and any counts of repeated searches, are from calculations in our DFT code, another code. The quickest 26 of 28 steps that were searched afresh in both codes had the same sort of outcome, though in one a search found only a part of the path. Their r²SCAN+rVV10 barriers and other energies differed by a mean 0.018 eV (under 2%), and by at most 0.05 eV but for two reaction energies (0.13 and 0.28 eV), whose searches probably found different products. The other 2 weren't compared. RPBE has no dispersion term, so can put a state that dispersion binds, as it does a large adsorbed molecule, far too high. The methods' agreement is therefore also counted without it."}], "members": [{"member": "0, (*N)₂(*NH)SiF, bond to *NH (a back bond)", "note": "Its own record lists a doubt. Its path passes a lower adduct in which the bond stays as a dative one (intermediate 2, 0.88 eV below the product in r²SCAN+rVV10), and like steps that are written as additions stop at that adduct.", "r²SCAN+rVV10": -0.41, "CCSD(T) on a cluster": -0.33, "HSE06-D3(BJ)": -0.32, "rev-vdW-DF2": -0.34, "RPBE": 0.08, "ωB97M-V on a cluster": -0.32}, {"member": "1, (*N)₂SiF₂, bond to *N (a back bond)", "note": "Its own record lists a doubt.", "r²SCAN+rVV10": -0.3, "HSE06-D3(BJ)": -0.25, "rev-vdW-DF2": -0.25, "RPBE": 0.03}, {"member": "2, (*N)SiF₃, bond to *N (a back bond)", "note": "Its own record lists a doubt.", "r²SCAN+rVV10": -0.45, "CCSD(T) on a cluster": -0.35, "HSE06-D3(BJ)": -0.35, "rev-vdW-DF2": -0.38, "RPBE": 0.06, "ωB97M-V on a cluster": -0.36}], "agreement": {"margin": 0.03, "all methods but CCSD(T) on a cluster and RPBE and ωB97M-V on a cluster": {"on_each_member's_sign": {"agree": 3, "disagree": 0}, "on_each_pair's_order": {"agree": 2, "disagree": 0, "too_close_to_tell": 1}}, "all methods": {"on_each_member's_sign": {"agree": 0, "disagree": 2, "too_close_to_tell": 1}, "on_each_pair's_order": {"agree": 0, "disagree": 1, "too_close_to_tell": 2}}, "HSE06-D3(BJ) against r²SCAN+rVV10": {"on_each_member's_sign": {"agree": 3, "disagree": 0}, "on_each_pair's_order": {"agree": 2, "disagree": 0, "too_close_to_tell": 1}, "mean_difference": 0.08, "mean_absolute_difference_as_percent_of_the_mean_size": 20.7, "mean_absolute_difference_in_changes_between_members_as_percent_of_their_mean_size": 33.3}, "rev-vdW-DF2 against r²SCAN+rVV10": {"on_each_member's_sign": {"agree": 3, "disagree": 0}, "on_each_pair's_order": {"agree": 3, "disagree": 0}, "mean_difference": 0.0633, "mean_absolute_difference_as_percent_of_the_mean_size": 16.4, "mean_absolute_difference_in_changes_between_members_as_percent_of_their_mean_size": 13.3}, "RPBE against r²SCAN+rVV10": {"on_each_member's_sign": {"agree": 0, "disagree": 2, "too_close_to_tell": 1}, "on_each_pair's_order": {"agree": 0, "disagree": 1, "too_close_to_tell": 2}, "mean_difference": 0.443, "mean_absolute_difference_as_percent_of_the_mean_size": 114.7, "mean_absolute_difference_in_changes_between_members_as_percent_of_their_mean_size": 120.0}, "CCSD(T) on a cluster against r²SCAN+rVV10": {"on_each_member's_sign": {"agree": 2, "disagree": 0}, "on_each_pair's_order": {"agree": 0, "disagree": 0, "too_close_to_tell": 1}, "mean_difference": 0.09, "mean_absolute_difference_as_percent_of_the_mean_size": 20.9, "mean_absolute_difference_in_changes_between_members_as_percent_of_their_mean_size": 50.0}, "ωB97M-V on a cluster against r²SCAN+rVV10": {"on_each_member's_sign": {"agree": 2, "disagree": 0}, "on_each_pair's_order": {"agree": 1, "disagree": 0}, "mean_difference": 0.09, "mean_absolute_difference_as_percent_of_the_mean_size": 20.9, "mean_absolute_difference_in_changes_between_members_as_percent_of_their_mean_size": 0.0}}}, {"quantity": "the reaction energy, in eV", "methods_and_checks": [{"for": ["0, (*N)₂(*NH)SiF, bond to *NH (a back bond)", "2, (*N)SiF₃, bond to *N (a back bond)"], "about": "Plane-wave PAW DFT on slabs in VASP 6.6.1, with no zero-point terms. A learned potential proposed the structures, r²SCAN+rVV10 converged them, and any other method is a single point on those. Where 17 saddles from the same search were set against experiments, mostly for small molecules on silicon and metals, r²SCAN+rVV10's energy from the gas was off by 0.38 eV on average (70% of their mean size), and too low in 16. Against seven measured activation energies of eliminations from silanes, halodisilanes and germanes in the gas, r²SCAN+rVV10 with zero-point terms was off by 0.18 eV on average (8%), and missed our mark on the changes between like reactions (0.28 eV off, or about 100% of their mean size). On those molecules ωB97M-V (7%) and CCSD(T) (5%) met our marks. The highest step of one atom's removal didn't predict the measured activation energies of eight whole etches of Si and SiO₂, and missed our mark. Three of those, all by halogens or their atoms, had a stage for which no path to a stable product was found, and the other five were off by 0.8 eV on average (about 80%). These checks, and any counts of repeated searches, are from calculations in our DFT code, another code. The quickest 26 of 28 steps that were searched afresh in both codes had the same sort of outcome, though in one a search found only a part of the path. Their r²SCAN+rVV10 barriers and other energies differed by a mean 0.018 eV (under 2%), and by at most 0.05 eV but for two reaction energies (0.13 and 0.28 eV), whose searches probably found different products. The other 2 weren't compared. RPBE has no dispersion term, so can put a state that dispersion binds, as it does a large adsorbed molecule, far too high. The methods' agreement is therefore also counted without it. A value “on a cluster” is a hybrid's on the slab, corrected to the named method on a cluster that is cut from it, and so isn't independent of that hybrid's."}, {"for": ["1, (*N)₂SiF₂, bond to *N (a back bond)"], "about": "Plane-wave PAW DFT on slabs in VASP 6.6.1, with no zero-point terms. A learned potential proposed the structures, r²SCAN+rVV10 converged them, and any other method is a single point on those. Where 17 saddles from the same search were set against experiments, mostly for small molecules on silicon and metals, r²SCAN+rVV10's energy from the gas was off by 0.38 eV on average (70% of their mean size), and too low in 16. Against seven measured activation energies of eliminations from silanes, halodisilanes and germanes in the gas, r²SCAN+rVV10 with zero-point terms was off by 0.18 eV on average (8%), and missed our mark on the changes between like reactions (0.28 eV off, or about 100% of their mean size). On those molecules ωB97M-V (7%) and CCSD(T) (5%) met our marks. The highest step of one atom's removal didn't predict the measured activation energies of eight whole etches of Si and SiO₂, and missed our mark. Three of those, all by halogens or their atoms, had a stage for which no path to a stable product was found, and the other five were off by 0.8 eV on average (about 80%). These checks, and any counts of repeated searches, are from calculations in our DFT code, another code. The quickest 26 of 28 steps that were searched afresh in both codes had the same sort of outcome, though in one a search found only a part of the path. Their r²SCAN+rVV10 barriers and other energies differed by a mean 0.018 eV (under 2%), and by at most 0.05 eV but for two reaction energies (0.13 and 0.28 eV), whose searches probably found different products. The other 2 weren't compared. RPBE has no dispersion term, so can put a state that dispersion binds, as it does a large adsorbed molecule, far too high. The methods' agreement is therefore also counted without it."}], "members": [{"member": "0, (*N)₂(*NH)SiF, bond to *NH (a back bond)", "note": "Its own record lists a doubt. Its path passes a lower adduct in which the bond stays as a dative one (intermediate 2, 0.88 eV below the product in r²SCAN+rVV10), and like steps that are written as additions stop at that adduct.", "r²SCAN+rVV10": 1.95, "CCSD(T) on a cluster": 2.05, "HSE06-D3(BJ)": 2.12, "rev-vdW-DF2": 2.0, "RPBE": 2.95, "ωB97M-V on a cluster": 2.03}, {"member": "1, (*N)₂SiF₂, bond to *N (a back bond)", "note": "Its own record lists a doubt. It's to the lowest product found. The path's own is +0.15 eV in r²SCAN+rVV10. The lowest product also has Si85–N103 formed, which its energy includes.", "r²SCAN+rVV10": -0.27, "HSE06-D3(BJ)": -0.06, "rev-vdW-DF2": -0.08, "RPBE": 1.02}, {"member": "2, (*N)SiF₃, bond to *N (a back bond)", "note": "Its own record lists a doubt.", "r²SCAN+rVV10": -0.73, "CCSD(T) on a cluster": -0.81, "HSE06-D3(BJ)": -0.7, "rev-vdW-DF2": -0.79, "RPBE": -1.02, "ωB97M-V on a cluster": -0.71}], "agreement": {"margin": 0.03, "all methods but CCSD(T) on a cluster and RPBE and ωB97M-V on a cluster": {"on_each_member's_sign": {"agree": 3, "disagree": 0}, "on_each_pair's_order": {"agree": 3, "disagree": 0}}, "all methods": {"on_each_member's_sign": {"agree": 2, "disagree": 1}, "on_each_pair's_order": {"agree": 3, "disagree": 0}}, "HSE06-D3(BJ) against r²SCAN+rVV10": {"on_each_member's_sign": {"agree": 3, "disagree": 0}, "on_each_pair's_order": {"agree": 3, "disagree": 0}, "mean_difference": 0.137, "mean_absolute_difference_as_percent_of_the_mean_size": 13.9, "mean_absolute_difference_in_changes_between_members_as_percent_of_their_mean_size": 6.7}, "rev-vdW-DF2 against r²SCAN+rVV10": {"on_each_member's_sign": {"agree": 3, "disagree": 0}, "on_each_pair's_order": {"agree": 3, "disagree": 0}, "mean_difference": 0.06, "mean_absolute_difference_as_percent_of_the_mean_size": 10.2, "mean_absolute_difference_in_changes_between_members_as_percent_of_their_mean_size": 9.3}, "RPBE against r²SCAN+rVV10": {"on_each_member's_sign": {"agree": 2, "disagree": 1}, "on_each_pair's_order": {"agree": 3, "disagree": 0}, "mean_difference": 0.667, "mean_absolute_difference_as_percent_of_the_mean_size": 87.5, "mean_absolute_difference_in_changes_between_members_as_percent_of_their_mean_size": 59.0}, "CCSD(T) on a cluster against r²SCAN+rVV10": {"on_each_member's_sign": {"agree": 2, "disagree": 0}, "on_each_pair's_order": {"agree": 1, "disagree": 0}, "mean_difference": 0.01, "mean_absolute_difference_as_percent_of_the_mean_size": 6.7, "mean_absolute_difference_in_changes_between_members_as_percent_of_their_mean_size": 6.7}, "ωB97M-V on a cluster against r²SCAN+rVV10": {"on_each_member's_sign": {"agree": 2, "disagree": 0}, "on_each_pair's_order": {"agree": 1, "disagree": 0}, "mean_difference": 0.05, "mean_absolute_difference_as_percent_of_the_mean_size": 3.7, "mean_absolute_difference_in_changes_between_members_as_percent_of_their_mean_size": 2.2}}}]}